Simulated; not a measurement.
{"formula": "BeO", "space_group": "P6_3mc", "property": "effective masses", "method": {"name": "r²SCAN without spin–orbit coupling or phonons, as the bare bands' conductivity masses, averaged over each edge's carriers at 300 K", "program": "The DFT code and BoltzTraP2 26.3.1", "known_error": "In our tests against HSE06 with spin–orbit coupling, r²SCAN's mean masses were 8% off for the electrons of 12 semiconductors and 13% off for the holes of nine, which were mostly too light."}, "notes": ["A carrier's mass is the harmonic mean over directions.", "The distance to the next band is the least at one k-point, among the states within 0.1 eV of the edge.", "The remaining notes are on the crystal's structure and ground state.", "The gap in r²SCAN is typically 20 to 30% too narrow, by our tests."], "values": {"electron_mass_mₑ": 0.6, "electron_masses_by_direction_mₑ": {"in the ab plane": 0.63, "along c": 0.55}, "electron_density_of_states_mass_mₑ": 0.59, "effective_density_of_conduction_states_at_300_K_per_cm3": 1.1e+19, "conduction_bottom_at": "Γ", "distance_to_the_next_conduction_band_eV": 4.05, "hole_mass_mₑ": 1.8, "hole_masses_by_direction_mₑ": {"in the ab plane": 2.7, "along c": 1.1}, "hole_density_of_states_mass_mₑ": 2.5, "effective_density_of_valence_states_at_300_K_per_cm3": 9.8e+19, "valence_top_at": "Γ", "distance_to_the_next_valence_band_eV": 0.0}, "structure": {"cell": {"a": 2.69, "c": 4.37}, "sites": [["Be", "2b", "1/3", "2/3", 0], ["O", "2b", "1/3", "2/3", 0.3777]], "relaxed_in": "r²SCAN", "starting_structure": "a measured one from the Crystallography Open Database"}, "ground_state": {"method": "r²SCAN", "program": "dft", "energy_above_hull_meV_per_atom": 0, "magnetic_order": "none"}, "run_times": {"this_property": ["r²SCAN single point with band energies, 5 runs (4 atoms, 486 k-points): from 2 s (bands at 162 k-points) to 3 s (bands at 320 k-points) on 4 vCPUs, summing to 12 s.", "BoltzTraP2, band interpolation and Boltzmann transport (4 atoms, 4 bands, 265 irreducible k-points): 12 s on 4 vCPUs (Intel Xeon).", "Together these used 96 vCPU-seconds."]}}